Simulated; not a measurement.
{"formula": "C26H42N4", "space_group": "P-1", "property": "Bader charges", "method": {"name": "r²SCAN+rVV10, with Bader's analysis of the density", "program": "our DFT code", "known_error": "In our tests on over 100 crystals, our DFT code's and VASP's mean charges of an element differed by 0.01 e in the median, and by about 0.3 e at most, in perchlorates, where our DFT code's match a calculation with all the electrons."}, "notes": ["Sites are numbered by element in the order of the structure's list, and are given only where an element's atoms differ by 0.05 e or more.", "A Bader charge is not an oxidation state: in a salt it's usually smaller, and in an alloy it also counts how the atoms share the space.", "Our own script averages the atoms' charges, and gives any maximum of the density on a bond between two like atoms of a non-metal or metalloid to those atoms.", "The remaining notes are on the crystal's structure and ground state.", "In a crystal of molecules, the gap in r²SCAN+rVV10 was typically 35 to 45% narrower than by G₀W₀ in our tests."], "caution": "The crystal's structure or ground state is in some doubt; see the notes after the results.", "values": {"mean_charges_e": {"C": 0.1, "H": 0.01, "N": -0.75}, "charges_of_unlike_sites_e": {"C1": -0.02, "C2": -0.02, "C3": -0.03, "C4": 0.33, "C5": 0.39, "C6": 0.01, "C7": -0.04, "C8": 0.37, "C9": 0.0, "C10": -0.03, "C11": 0.01, "C12": 0.34, "C13": 0.0, "H1": -0.01, "H2": 0.01, "H3": 0.03, "H4": 0.0, "H5": 0.01, "H6": 0.02, "H7": 0.0, "H8": 0.06, "H9": 0.0, "H10": 0.02, "H11": 0.01, "H12": 0.01, "H13": 0.0, "H14": 0.0, "H15": 0.03, "H16": 0.02, "H17": 0.0, "H18": -0.01, "H19": 0.02, "H20": 0.0, "H21": -0.01, "N1": -0.73, "N2": -0.78}, "mean_basin_volumes_Å3": {"C": 8.5, "H": 6.7, "N": 9.6}}, "structure": {"cell": {"a": 6.652, "b": 6.529, "c": 13.314, "alpha": 95.53, "beta": 97.83, "gamma": 103.08}, "sites": [["C", "2i", 0.0166, 0.5097, 0.197], ["C", "2i", 0.0833, 0.8198, 0.926], ["C", "2i", 0.0729, 0.3744, 0.4301], ["C", "2i", 0.1349, 0.6125, 0.5894], ["C", "2i", 0.1572, 0.6907, 0.843], ["C", "2i", 0.2584, 0.1351, 0.6754], ["C", "2i", 0.2043, 0.4845, 0.5179], ["C", "2i", 0.2791, 0.0444, 0.7768], ["C", "2i", 0.396, 0.0477, 0.6064], ["C", "2i", 0.3521, 0.6223, 0.8897], ["C", "2i", 0.3847, 1.0441, 0.245], ["C", "2i", 0.4647, 0.8667, 0.6557], ["C", "2i", 0.5123, 0.0938, 0.8224], ["H", "2i", 0.0436, 0.6082, 0.136], ["H", "2i", 0.0944, 0.091, 0.6389], ["H", "2i", 0.0243, 0.3964, 0.7402], ["H", "2i", 0.035, 0.7188, 0.9835], ["H", "2i", 0.0505, 0.1229, 0.1059], ["H", "2i", 0.1913, 0.115, 0.8281], ["H", "2i", 0.1622, 0.4676, 0.2249], ["H", "2i", 0.129, 0.276, 0.3756], ["H", "2i", 0.2062, 0.9556, 0.9649], ["H", "2i", 0.3053, 0.308, 0.6902], ["H", "2i", 0.309, 0.9893, 0.5295], ["H", "2i", 0.2376, 0.9524, 0.2626], ["H", "2i", 0.3103, 0.5156, 0.9461], ["H", "2i", 0.3495, 0.1759, 0.2072], ["H", "2i", 0.3629, 0.4653, 0.5332], ["H", "2i", 0.4124, 0.5376, 0.8307], ["H", "2i", 0.5344, 0.1698, 0.599], ["H", "2i", 0.4768, 0.7561, 0.9289], ["H", "2i", 0.4629, 0.2228, 0.396], ["H", "2i", 0.419, 0.7375, 0.1774], ["H", "2i", 0.5347, 0.0645, 0.9019], ["N", "2i", 0.1818, 0.8155, 0.7553], ["N", "2i", 0.2777, 0.7163, 0.6789]], "relaxed_in": "r²SCAN+rVV10", "starting_structure": "a measured one from the Crystallography Open Database"}, "ground_state": {"method": "r²SCAN+rVV10", "program": "our DFT code", "energy_above_hull_meV_per_atom": 138, "magnetic_order": "none"}, "notes_on_the_results": {"notes": ["The basins leave out 2% of the cell, where the density is under 0.001 electrons per bohr³.", "The remaining notes are on the crystal's structure and ground state.", "The crystal's relaxation moved far from the starting structure.", "Its volume ends 7% smaller and its cell's b ends 10% shorter than in the measured structure from which it began. The calculation leaves out thermal and zero-point expansion."]}, "run_times": {"this_property": ["Our DFT code, r²SCAN+rVV10 single point with Bader charges (72 atoms, 84 k-points): 35 s on 16 vCPUs (AMD EPYC)."]}}